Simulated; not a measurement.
{"formula": "CrP2S6", "space_group": "R3", "property": "electric field gradients and quadrupole couplings", "method": {"name": "r²SCAN+rVV10", "program": "dft", "known_error": "In our tests on 74 crystals, none a known magnet or with a U, 83 quadrupole couplings lay typically 10% from the measured ones, but small ones can be far off, and in four salts with nearly degenerate d orbitals Fe's Mössbauer splittings were mostly 1.6 to 3 times too large."}, "notes": ["The gradients are for atoms at rest. Vzz is the tensor's principal value of largest size. A coupling is the size of eQVzz/h, for the isotope's tabulated quadrupole moment Q (Stone, IAEA, INDC(NDS)-0833, 2021). A site's number counts its element's sites in the structure's order.", "The gradients are those of the magnetic state, whose order, uneven filling of the orbitals or slight distortion can give a site a gradient or an asymmetry that the structure's symmetry forbids. Where it makes a site's atoms differ, the largest is given. An NQR line leaves out the hyperfine field of that order, which would split it.", "The remaining notes are on the crystal's structure and ground state.", "Without a U, r²SCAN+rVV10 can turn an insulating sulfide or selenide with moments into a metal, as r²SCAN did GaV₄S₈ in our tests, though most such metals had no gap in HSE06 either.", "r²SCAN+rVV10 can give a metal moments that are too large, or that the real one lacks, and can choose the wrong order."], "caution": "Some of these results are doubtful; see the notes after them.", "structure": {"cell": {"a": 5.848, "c": 18.893}, "sites": [["Cr", "3a", 0, 0, 0], ["P", "3a", 0, 0, 0.2754], ["P", "3a", 0, 0, 0.3909], ["S", "9b", 0.0146, 0.3576, 0.7499], ["S", "9b", 0.0154, 0.6569, 0.5834]], "relaxed_in": "r²SCAN+rVV10", "starting_structure": "a calculated one from the Alexandria database"}, "values": {"sites": {"Cr": {"Vzz_1e21_V_per_m2": -1.25, "asymmetry": 0.0, "isotope": "53Cr", "quadrupole_coupling_size_MHz": 4.55, "highest_NQR_line_MHz": 2.28}, "P1": {"Vzz_1e21_V_per_m2": 0.02}, "P2": {"Vzz_1e21_V_per_m2": 0.16, "asymmetry": 0.0}, "S1": {"Vzz_1e21_V_per_m2": 16.1, "asymmetry": 0.36, "Vzz_axis": "towards a neighbouring P", "isotope": "33S", "quadrupole_coupling_size_MHz": 27.0, "highest_NQR_line_MHz": 13.8}, "S2": {"Vzz_1e21_V_per_m2": 16.1, "asymmetry": 0.33, "Vzz_axis": "towards a neighbouring P", "isotope": "33S", "quadrupole_coupling_size_MHz": 27.0, "highest_NQR_line_MHz": 13.8}}}, "ground_state": {"method": "r²SCAN+rVV10", "program": "dft", "energy_above_hull_meV_per_atom": 79, "magnetic_order": "ferromagnetic"}, "notes_on_the_results": {"notes": ["By Löwdin's projections, S1's p orbital along the axis of Vzz holds 1.17 electrons, and the two across it 1.64 each on average; S2's p orbital along the axis of Vzz holds 1.17 electrons, and the two across it 1.64 each on average. These counts move charge from anions to cations, so they compare only between sites with like neighbours, and to about 0.03 electron. In our tests such counts followed large changes of a gradient, but not always those of about 10%.", "At Cr, P1 and P2, a coarser mesh of k-points may change the gradient by up to a quarter, or by 0.04 × 10²¹ V/m² where it is small.", "At P1 the asymmetry comes out as 0.03. Only Vzz is given as a value, and it shows only that the gradient is near zero, since in a metal so small a one may be mostly the k-mesh's noise."]}, "run_times": {"this_property": ["r²SCAN+rVV10 single point with electric field gradients, 2 runs (9 atoms, spin-polarised): 1.8 min (1,089 k-points) and 5.5 min (2,352 k-points) on 16 vCPUs.", "r²SCAN+rVV10 single point (9 atoms, 567 k-points, spin-polarised): 81 s on 16 vCPUs (AMD EPYC).", "Together these used 2.3 vCPU-hours."]}}